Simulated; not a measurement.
{"formula": "SrWO2N", "space_group": "P1", "property": "plasma frequency and Fermi velocity", "method": {"name": "r²SCAN", "program": "The DFT code and BoltzTraP2 26.3.1", "known_error": "In our tests on 28 metals, its plasma frequencies missed the measured ones by 13% in the median and were mostly too high, most of all in the magnets Fe and FeSn, at 1.7 and 2.6 times the measured."}, "notes": ["BoltzTraP2 interpolated the bands from 7277 irreducible k-points. The sums over the Fermi surface are at 300 K, without spin–orbit coupling. The plasma frequency is Drude's, unscreened. All electrons are taken to have one mean free path λ, which isn't calculated. Correlations that make electrons heavier are left out."], "values": {"plasma_frequency_eV": 2.88, "rms_fermi_velocity_1e5_m_per_s": 5.2, "resistivity_times_mean_free_path_1e-16_ohm_m2": 33.4, "lowest_plasma_frequency_eV": 1.76, "highest_plasma_frequency_eV": 3.99, "resistivity_times_mean_free_path_along_best_axis_1e-16_ohm_m2": 18.8, "resistivity_times_mean_free_path_along_worst_axis_1e-16_ohm_m2": 65.7}, "structure": {"cell": {"a": 5.631, "b": 8.879, "c": 8.905, "alpha": 66.46, "beta": 71.57, "gamma": 71.57}, "sites": [["Sr", "1a", 0, 0, 0], ["Sr", "1a", 0.1541, 0.5093, 0.1663], ["Sr", "1a", 0.3224, 0.0018, 0.3361], ["Sr", "1a", 0.4928, 0.503, 0.5035], ["Sr", "1a", 0.6515, 0.9992, 0.6735], ["Sr", "1a", 0.8164, 0.5077, 0.8356], ["W", "1a", 0.0868, 0.2577, 0.5753], ["W", "1a", 0.2289, 0.7538, 0.7433], ["W", "1a", 0.4147, 0.2503, 0.9316], ["W", "1a", 0.5709, 0.7406, 0.1045], ["W", "1a", 0.7213, 0.262, 0.2521], ["W", "1a", 0.9169, 0.757, 0.4067], ["O", "1a", 0.0817, 0.249, 0.0884], ["O", "1a", 0.1553, 0.0036, 0.673], ["O", "1a", 0.2132, 0.2596, 0.7585], ["O", "1a", 0.3201, 0.5037, 0.8396], ["O", "1a", 0.4148, 0.7555, 0.9115], ["O", "1a", 0.4844, 0.0086, 0.9903], ["O", "1a", 0.5675, 0.7528, 0.5903], ["O", "1a", 0.7219, 0.2568, 0.746], ["O", "1a", 0.8227, 0.0034, 0.3434], ["O", "1a", 0.91, 0.2514, 0.4219], ["O", "1a", 0.9151, 0.7558, 0.9188], ["O", "1a", 0.9814, 0.5021, 0.5032], ["N", "1a", 0.0738, 0.7518, 0.5899], ["N", "1a", 0.2376, 0.7531, 0.2518], ["N", "1a", 0.4015, 0.256, 0.4227], ["N", "1a", 0.5757, 0.2499, 0.0836], ["N", "1a", 0.6566, 0.5031, 0.1705], ["N", "1a", 0.7363, 0.7584, 0.252]], "relaxed_in": "r²SCAN", "starting_structure": "a calculated one from the Open Quantum Materials Database"}, "ground_state": {"method": "r²SCAN", "program": "dft", "energy_above_hull_meV_per_atom": 12, "magnetic_order": "none"}, "notes_on_the_results": {"notes": ["The plasma frequency is 3.99 eV at 7° from a, 2.41 at 19° from c and 1.76 at 9° from the normal to the ac plane, with a root mean square of 2.88. On their own k-mesh, these sums have 0.15 states per eV and atom at the Fermi level.", "The resistivity times λ is 18.8 × 10⁻¹⁶ Ω m² at 9° from a, 46.7 at 18° from c and 65.7 at 13° from the normal to the ac plane, with a harmonic mean of 33.4.", "The remaining notes are on the crystal's structure and ground state.", "Another structure of this formula, one from our own calculations in space group Pmma, lies 8 meV per atom below the crystal."]}, "run_times": {"this_property": ["r²SCAN single point with band energies, 15 runs (30 atoms, 120 k-points): from 70 s (bands at 114 k-points) to 4.3 min (bands at 1,213 k-points) on 16 vCPUs (AMD EPYC), summing to 47 min.", "BoltzTraP2, band interpolation and Boltzmann transport, 4 runs (30 atoms, 7 bands): from 4 s (114 irreducible k-points) to 33 s (2,416 irreducible k-points) on 4 vCPUs (AMD EPYC), summing to 49 s.", "BoltzTraP2, band interpolation and Boltzmann transport (30 atoms, 7 bands, 7,277 irreducible k-points): 1.9 min on 32 vCPUs (AMD EPYC).", "Together these used 13 vCPU-hours."]}}